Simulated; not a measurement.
{"stack_from_the_bottom_up": "Mo(110) | 4 atomic planes of rock-salt TaN(001) | Mo(110)", "subject": "The electrical resistance and the adhesion of a thin crystalline layer between two conductors, as at the floor of a via in a chip's wiring.", "series": ["Conductors on both sides of 4 atomic planes of rock-salt TaN(001) (what changes is the conductor, and with it the match of the lattices)", "Liners between two crystals of Mo(110) (what changes is the liner, which is one sheet, a film of about 1 nm, or a few such films)"], "method": {"structure": "Plane-wave PAW r²SCAN in our DFT code, at 0 K, with a smooth cutoff centred on 510 eV and no spin–orbit coupling. The slab has 110 atoms and 49 Å², with vacuum beyond it and a dipole correction. Its crystals share one plane lattice, at which each bulk was relaxed along the normal. Each lead's outer planes keep that bulk's spacing, and the upper ones move as one block. The rest was relaxed with 16 k-points in the plane and 0.2 eV of Gaussian smearing, without spin.", "search": "The learned potentials PET-MAD-XS and PET-MAD proposed forms, in 360 relaxations and short anneals. Those varied each crystal's translation and twin, and the number of each lead's atoms at its face (by whole formula units), which come from or go to its bulk. 2 of 2 independent searches ended within 0.01 J/m² of PET-MAD's lowest. r²SCAN relaxed 6 forms, and the lowest that kept both leads' crystals whole is given. The faces, their terminations and orientation, and the repeat were chosen, and not searched. The interfaces were kept sharp, so mixing and reaction weren't tried.", "resistance": "Landauer transmission at zero bias between two semi-infinite perfect crystals, from plane-wave PAW DFT in our DFT code, in r²SCAN, PBEsol and LAK (the meta-GGA of Lebeda, Aschebrock and Kümmel), all on one structure. The junction's potential comes from a slab of 180 atoms, with about 15 Å or more of each crystal, k-points that span 38 Å or more, a Gaussian smearing of 0.1 eV and no search for lower electronic states. Each crystal's potential comes from a bulk run of its own. The plane waves fade out smoothly around 510 eV in r²SCAN, 480 eV in PBEsol and 570 eV in LAK. The conductance per area, G, is averaged over the electrons' energies at 300 K, with the atoms at rest, and is summed over 112 inequivalent k-points in r²SCAN, on a fixed mesh of 22×10. With G₁ and G₂ the perfect crystals' ballistic conductances, the specific resistance is 1/G − (1/G₁ + 1/G₂)/2, a formula that takes the arriving electrons' directions to be randomised. 1 fΩ m² is 10⁻¹⁵ Ω m².", "adhesion": "The work of adhesion parts two materials. A bare lead is left with a perfect, pure face, for which any atoms come from or go to its bulk, and a film stays on its other side. The stack has the same layers from both ends, so only its upper side was parted. Each half keeps the stack's plane lattice, and was shaken and relaxed by r²SCAN, with no search for reconstructions. The energies are single points with 36 k-points and 0.15 eV of smearing, extrapolated to none, each with a search for lower electronic states, which tries other magnetic orders in r²SCAN only. PBEsol and RPBE use r²SCAN's structures, scaled evenly to their own mean volume of the two leads."}, "checks_and_errors": {"resistance": "This method missed its lab check. On sharp joins of 27 pairs of elemental metals, the main method differed from the resistances measured in cold, mostly sputtered multilayers by a factor of 1.8 on average, with 16 too high, and several off by over threefold. A magnet counted by a quarter of the sum of its two spins' resistances. Without the 4 pairs that mix most in those samples the mean factor was 1.6. Where two pairs' measurements differ by over 75%, it ordered them rightly 83% of the time. Through a layer of h-BN it was many orders of magnitude under the one measurement, whose transferred sheet may not have been in clean contact. We found no usable measurement for a conducting liner, a residue or a compound's join. As a second code, SIESTA with TBtrans repeated 88 of our smaller junctions in PBEsol, on the same structures and by the same formula. Of those, 53 had a liner or residue, and 81 were drawn at random. It gave no result on 2 more. It hadn't finished 2 more. Our DFT code's whole resistance differed from SIESTA's by a median 1.9%, and by at most 17%.", "adhesion": "Works of adhesion missed our lab check, on 12 similar pairs, nearly all with Cu. Clean cells at 0 K differed from the measurements, most of which were made hot, by 99% of their size on average (10 too high).", "our_tests_of_these_stacks": "In 12 stacks, longer leads with refined k-points moved the resistance by under 4%, but by 9% through graphene. In eight, denser k-points moved the work by under 1%. Relaxing 4 Å more of each lead moved the work by up to 3%, and the resistance by up to 4% in six joins and by 5, 9 and 21% through three crystalline films. In 11 such stacks drawn at random, a search of twice the effort from another seed found a form over 0.01 J/m² lower once, by 0.08 J/m². The match matters more: Mo(001) | TiN(001) | Mo(001) had about three times the resistance and twice the adhesion with Mo[100] along TiN[110], atom for atom, as with their cube axes aligned, at 8:9 cells.", "limits": "The film has no vacancies or grain boundaries, and its atoms are at rest, so it lacks a real film's own resistivity, and its resistance needn't rise with its thickness. A real liner is often amorphous, off its formula or oxidised. A small repeat has no widely spaced misfit dislocations, and fixes the crystals' orientation and strain."}, "layers_in_r²SCAN": {"lower Mo": {"crystal": "bcc", "surface_cells": 7, "principal_strains_in_the_plane_percent": [-0.1, -0.4], "strain_along_the_normal_percent": 0.3}, "TaN": {"crystal": "rock salt", "surface_cells": 5, "principal_strains_in_the_plane_percent": [0.9, 0.2], "height_from_its_lowest_atom_to_its_highest_A": 7.49, "mean_and_largest_distance_of_an_atom_from_its_crystal's_site_A": [0.18, 0.46], "least_angle_between_its_closest_rows_of_metal_atoms_and_those_of_the_crystal_below_deg": 9}, "upper Mo": {"crystal": "bcc", "surface_cells": 7, "principal_strains_in_the_plane_percent": [-0.1, -0.4], "strain_along_the_normal_percent": 0.3, "least_angle_between_its_closest_rows_of_metal_atoms_and_those_of_the_crystal_below_deg": 9}, "atoms_added_to_the_lower_and_the_upper_lead's_perfect_face": [0, 0]}, "resistance": {"by_method": {"r²SCAN": {"specific_resistance_fOhm_m2": 4.89, "conductance_per_fOhm_m2": 0.1739, "perfect_crystal's_ballistic_conductance_per_fOhm_m2": 1.16, "percent_of_channels_reflected": 85.1, "change_in_the_resistance_on_every_other_k_point_percent": 2.7}, "PBEsol": {"specific_resistance_fOhm_m2": 4.08, "conductance_per_fOhm_m2": 0.2037, "perfect_crystal's_ballistic_conductance_per_fOhm_m2": 1.21, "percent_of_channels_reflected": 83.1, "change_in_the_resistance_on_every_other_k_point_percent": 4.1}, "LAK": {"specific_resistance_fOhm_m2": 5.52, "conductance_per_fOhm_m2": 0.1558, "perfect_crystal's_ballistic_conductance_per_fOhm_m2": 1.12, "percent_of_channels_reflected": 86.0, "change_in_the_resistance_on_every_other_k_point_percent": 0.0}}, "range_across_methods_as_percent_of_their_mean": 29.9, "what_it_adds_to_a_via_of_10_by_10_nm_in_r²SCAN_ohm": 48.9}, "adhesion": {"TaN | upper Mo": {"work_of_adhesion_J_m2": {"r²SCAN": 3.47, "PBEsol": 3.59, "RPBE": 2.81}, "work_functions_of_the_parted_faces_in_r²SCAN_eV": {"lower half": 2.8, "upper half": 4.57}}}, "with_copper_for_comparison": {"Cu(111) | 4 atomic planes of rock-salt TaN(001) | Cu(111)": {"specific_resistance_fOhm_m2": {"r²SCAN": 2.49, "PBEsol": 2.24, "LAK": 2.67}, "work_of_adhesion_J_m2": {"r²SCAN": 2.38, "PBEsol": 2.31, "RPBE": 1.22}}}, "bonds_and_charges_in_r²SCAN": {"lower Mo | TaN": {"spacing_of_the_two_first_layers_A": 2.51, "their_ranges_of_heights_A": [0.65, 0.62], "pairs_of_the_two_materials": {"Mo-N": {"shortest_A": 2.28, "within_2.59_A": {"per_nm2": 4.1, "mean_A": 2.29}}, "Mo-Ta": {"shortest_A": 2.53, "within_3.48_A": {"per_nm2": 34.8, "mean_A": 2.98}}}, "atoms_at_the_interface": {"lower Mo": {"Mo": {"atoms": 7, "mean_bader_charge_e": -0.04}}, "TaN": {"Ta": {"atoms": 5, "mean_bader_charge_e": 1.73}, "N": {"atoms": 5, "mean_bader_charge_e": -1.76}}}}, "TaN | upper Mo": {"spacing_of_the_two_first_layers_A": 2.51, "their_ranges_of_heights_A": [0.62, 0.65], "pairs_of_the_two_materials": {"N-Mo": {"shortest_A": 2.28, "within_2.59_A": {"per_nm2": 4.1, "mean_A": 2.29}}, "Ta-Mo": {"shortest_A": 2.53, "within_3.48_A": {"per_nm2": 34.8, "mean_A": 2.98}}}, "atoms_at_the_interface": {"TaN": {"Ta": {"atoms": 5, "mean_bader_charge_e": 1.73}, "N": {"atoms": 5, "mean_bader_charge_e": -1.76}}, "upper Mo": {"Mo": {"atoms": 7, "mean_bader_charge_e": -0.04}}}}, "the leads' deeper relaxed planes": {"lower Mo": {"Mo": {"atoms": 14, "mean_bader_charge_e": 0.01}}, "upper Mo": {"Mo": {"atoms": 14, "mean_bader_charge_e": 0.01}}}, "net_bader_charge_e_per_nm2": {"lower Mo": -0.4, "TaN": 0.7, "upper Mo": -0.4}}, "structure": {"about": "The relaxed slab. Its first 14 atoms and its next 14 are perfect crystal, which the lower and the upper lead continue.", "cell_A": [[4.4361, 0.0, 0.0], [-2.2181, 11.0157, 0.0], [0.0, 0.0, 43.0]], "atoms_A": [["Mo", 2.218, 4.721, 8.734], ["Mo", 0.0, 3.147, 8.734], ["Mo", 2.218, 1.574, 8.734], ["Mo", 0.0, 0.0, 8.734], ["Mo", 0.0, 9.442, 8.734], ["Mo", 2.218, 7.868, 8.734], ["Mo", 0.0, 6.295, 8.734], ["Mo", 2.218, 3.147, 6.5], ["Mo", 0.0, 1.574, 6.5], ["Mo", 2.218, 0.0, 6.5], ["Mo", 2.218, 9.442, 6.5], ["Mo", 0.0, 7.868, 6.5], ["Mo", 2.218, 6.295, 6.5], ["Mo", 0.0, 4.721, 6.5], ["Mo", -0.001, 9.168, 34.03], ["Mo", 2.217, 7.594, 34.03], ["Mo", -0.001, 6.021, 34.03], ["Mo", 2.217, 4.447, 34.03], ["Mo", -0.001, 2.873, 34.03], ["Mo", 2.217, 1.3, 34.03], ["Mo", 2.217, 10.742, 34.03], ["Mo", -0.001, 10.742, 36.264], ["Mo", 2.217, 9.168, 36.264], ["Mo", -0.001, 7.594, 36.264], ["Mo", 2.217, 6.021, 36.264], ["Mo", -0.001, 4.447, 36.264], ["Mo", 2.217, 2.873, 36.264], ["Mo", -0.001, 1.3, 36.264], ["Mo", 2.218, 9.438, 15.11], ["Mo", 0.002, 7.947, 15.299], ["Mo", 2.22, 6.411, 15.463], ["Mo", 0.002, 4.808, 15.749], ["Mo", 2.216, 3.07, 15.756], ["Mo", -0.001, 1.452, 15.46], ["Mo", -0.001, 10.932, 15.294], ["Mo", 2.218, 7.826, 13.104], ["Mo", 0.001, 6.264, 13.241], ["Mo", 2.218, 4.719, 13.389], ["Mo", 0.001, 3.149, 13.39], ["Mo", 2.218, 1.605, 13.241], ["Mo", 0.001, 0.042, 13.105], ["Mo", 0.0, 9.444, 13.037], ["Mo", 2.217, 6.268, 10.985], ["Mo", -0.001, 4.707, 11.031], ["Mo", 2.219, 3.161, 11.031], ["Mo", 0.001, 1.601, 10.986], ["Mo", 2.219, 0.019, 10.937], ["Mo", 2.218, 9.442, 10.915], ["Mo", -0.001, 7.85, 10.936], ["Ta", 2.217, 9.454, 17.637], ["Ta", 2.217, 0.661, 17.784], ["Ta", -0.002, 2.799, 17.809], ["Ta", 2.22, 5.105, 17.832], ["Ta", 0.0, 7.232, 17.794], ["N", -0.001, 0.592, 18.189], ["N", 2.216, 2.875, 18.027], ["N", 0.002, 5.022, 18.037], ["N", 2.219, 7.315, 18.233], ["N", 0.0, 9.444, 18.256], ["Ta", 0.004, 0.594, 20.355], ["Ta", 2.218, 2.881, 20.333], ["Ta", -0.002, 4.986, 20.35], ["Ta", 2.218, 7.366, 20.395], ["Ta", 0.0, 9.441, 20.38], ["N", -0.002, 2.798, 20.032], ["N", 2.218, 5.117, 20.084], ["N", 0.003, 7.204, 20.162], ["N", 2.218, 9.489, 20.143], ["N", 2.218, 0.653, 20.111], ["Ta", -0.001, 2.875, 22.386], ["Ta", 2.218, 4.95, 22.371], ["Ta", 0.001, 7.329, 22.417], ["Ta", 2.217, 9.434, 22.433], ["Ta", 2.213, 0.705, 22.411], ["N", -0.004, 5.112, 22.605], ["N", 2.217, 7.198, 22.682], ["N", 0.001, 9.517, 22.735], ["N", -0.001, 0.647, 22.655], ["N", 2.217, 2.826, 22.623], ["Ta", -0.001, 5.083, 24.973], ["Ta", 2.215, 7.211, 24.934], ["Ta", 0.001, 9.517, 24.958], ["Ta", 0.0, 0.639, 24.983], ["Ta", 2.218, 2.862, 25.13], ["N", -0.003, 7.294, 24.729], ["N", 2.219, 9.44, 24.739], ["N", 2.218, 0.708, 24.577], ["N", -0.001, 2.871, 24.51], ["N", 2.216, 5.0, 24.533], ["Mo", -0.003, 4.369, 27.467], ["Mo", 2.217, 2.877, 27.656], ["Mo", 0.0, 1.383, 27.472], ["Mo", 0.0, 10.863, 27.307], ["Mo", 2.219, 9.246, 27.01], ["Mo", -0.003, 7.508, 27.017], ["Mo", 2.215, 5.905, 27.303], ["Mo", -0.002, 6.051, 29.524], ["Mo", 2.217, 4.489, 29.662], ["Mo", -0.001, 2.872, 29.729], ["Mo", 2.216, 1.257, 29.66], ["Mo", 2.217, 10.71, 29.525], ["Mo", -0.002, 9.166, 29.375], ["Mo", 2.217, 7.596, 29.376], ["Mo", 0.0, 7.608, 31.734], ["Mo", 2.218, 6.048, 31.78], ["Mo", -0.001, 4.465, 31.829], ["Mo", 2.217, 2.874, 31.85], ["Mo", -0.002, 1.281, 31.828], ["Mo", -0.002, 10.715, 31.779], ["Mo", 2.216, 9.154, 31.734]]}, "run_times": ["r²SCAN relaxation of a bulk crystal, in our DFT code, 2 runs (1 to 2 atoms): 5 to 6 s each on 8 vCPUs (AMD EPYC).", "r²SCAN relaxation of the bulk crystals on their common plane lattice, in our DFT code (2 atoms): 60 s on 16 vCPUs (AMD EPYC).", "search for the stack's forms with the learned potentials PET-MAD-XS and PET-MAD, 2 runs (110 atoms): 537 to 817 s each on 16 vCPUs (AMD EPYC, Intel Xeon).", "r²SCAN relaxation of the stack, in our DFT code, 5 runs (108 to 110 atoms): 41 to 58 s each on one H200.", "r²SCAN single point of a strained bulk crystal, in our DFT code (1 atoms): 41 s on 16 vCPUs (AMD EPYC).", "r²SCAN relaxation of the stack, in our DFT code (108 atoms): 55 s on one H100.", "r²SCAN single point, in our DFT code, 2 runs (75 to 110 atoms): 61 to 82 s each on one H200.", "r²SCAN relaxation of one of the parted halves, in our DFT code (75 atoms): 24 s on one H200.", "PBEsol relaxation of a bulk crystal, in our DFT code (1 atoms): 5 s on 8 vCPUs (AMD EPYC).", "PBEsol single point, in our DFT code, 2 runs (75 to 110 atoms): 36 to 50 s each on one H200.", "RPBE relaxation of a bulk crystal, in our DFT code (1 atoms): 5 s on 8 vCPUs (AMD EPYC).", "RPBE single point, in our DFT code, 2 runs (75 to 110 atoms): 36 to 47 s each on one H200.", "r²SCAN relaxation of one of the parted halves, in our DFT code (35 atoms): 83 s on 16 vCPUs (AMD EPYC).", "r²SCAN single point, in our DFT code (35 atoms): 784 s on 16 vCPUs (AMD EPYC).", "PBEsol single point, in our DFT code (35 atoms): 381 s on 16 vCPUs (AMD EPYC).", "RPBE single point, in our DFT code (35 atoms): 422 s on 16 vCPUs (AMD EPYC).", "r²SCAN transmission in our DFT code (180 atoms): 87 s on one H200.", "PBEsol transmission in our DFT code (180 atoms): 75 s on one H200.", "LAK transmission in our DFT code (180 atoms): 102 s on one H200."]}